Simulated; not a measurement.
{"formula": "La2O2S", "space_group": "P-3m1", "property": "relaxed structure and ground state", "method": {"name": "revPBE+D3", "program": "dft", "in_general": "The crystal is relaxed with density functional theory in a plane-wave PAW code, using revPBE+D3, with spin. That is revPBE, a GGA functional, with the D3(BJ) correction for dispersion forces. DFT starts from a learned potential's guess (PET-MAD or PET-OMat) where that lies near the starting structure, and from the starting structure too where the guess goes far. A few collinear magnetic orders are tried wherever a moment survives, and the relaxation keeps the starting symmetry unless such an order lowers it. All this is at 0 K, for perfectly ordered crystals, without zero-point energy, spin–orbit coupling or a Hubbard U."}, "values": {"volume_Å3_per_atom": 19.41, "density_g_per_cm3": 5.85, "formation_energy_eV_per_atom": -3.2, "band_gap_eV": 3.22, "least_direct_gap_eV": 3.38, "magnetic_order": "none"}, "structure": {"cell": {"a": 4.03, "c": 6.901}, "sites": [["La", "2d", "1/3", "2/3", 0.2786], ["O", "2d", "1/3", "2/3", 0.6296], ["S", "1a", 0, 0, 0]], "relaxed_in": "revPBE+D3", "starting_structure": "a measured one from the Crystallography Open Database", "before_relaxation": {"space_group": "P-3m1", "cell": {"a": 4.049, "c": 6.939}, "sites": [["La", "2d", "1/3", "2/3", 0.2793], ["O", "2d", "1/3", "2/3", 0.6287], ["S", "1a", 0, 0, 0]]}}, "measured": ["Measured at an unlisted temperature: a = 4.049 Å and c = 6.939 Å (Morosin, Acta Crystallographica B 29, 2647, 1973; COD 2106402). The relaxed volume is 1.5% smaller. In the measured cell, the relaxed fractional coordinates put every atom within 0.01 Å of its measured place."], "notes_on_the_results": {"notes": ["Relaxed La₂O₂S: space group P-3m1, 5 atoms in the primitive cell, 19.41 Å³ per atom, 5.85 g/cm³", "Neighbours: La has 4 O (3 at 2.41 and 1 at 2.42 Å) and 3 S at 3.02 Å. O has 4 La (3 at 2.41 and 1 at 2.42 Å). S has 6 La at 3.02 Å. The shortest La–La distance is 3.84 Å.", "Formation energy: −3.200 eV per atom, from double hcp La (space group P6_3/mmc), O₂ molecules and orthorhombic S₈ (space group Fddd).", "Magnetism: no moments survive from a start with parallel spins.", "Band gap (revPBE+D3): 3.22 eV, indirect, from A to M. The least direct gap is 3.38 eV, at Γ."]}, "run_times": {"this_calculation": ["revPBE+D3 single point, 2 runs (5 atoms): 3 s (144 k-points, spin-polarised) and 5 s (450 k-points) on 4 vCPUs (Intel Xeon).", "revPBE+D3 relaxation (5 atoms, 144 k-points, 5 steps): 5 s on 4 vCPUs (Intel Xeon).", "revPBE+D3 single point with band energies, 4 runs (5 atoms, 144 k-points): from 4 s (bands at 16 k-points) to 6 s (bands at 83 k-points) on 4 vCPUs, summing to 18 s.", "s-dftd3, D3 dispersion energies at several volumes (5 atoms): 1 s on 4 vCPUs (AMD EPYC).", "Together these used 2.1 vCPU-minutes."]}}